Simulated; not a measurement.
{"formula": "MgGa2F6", "space_group": "C2/c", "property": "surface energy and band edges", "of": {"face": "(3 1 -1)", "termination": "half a plane of F, with F at 0.20 Å, half a plane of F at 1.20 Å and F at 1.52 Å beneath it as cut"}, "method": {"name": "r²SCAN on a slab, with HSE06 for the band edges that are marked so", "program": "dft", "known_error": "In our tests on ten faces, ionisation energies were on average 0.4 eV off in HSE06 and 0.8 in r²SCAN, and up to 1.1 and 1.7 too low (MgO), and seven faces' affinities 0.3 and 0.4 eV off on average, and up to 0.9 and 1.2; the surface energy is untested."}, "notes": ["The cut parts groups that share a corner in the crystal, and leaves the bridging F on only one of them. Such a face may bond again in a way that wasn't found, and lie much lower.", "The band edges are the crystal's own, and leave out the face's states in the gap.", "The cut isn't flat, but goes round some atoms.", "The cut breaks 7.8 Ga–F (1.99 to 2.03 Å) and 2.6 Mg–F (2.12 Å) bonds per nm², for the two new faces together.", "The slab is bare and stoichiometric. A learned potential (PET-OMat) chose its cut and starting positions, from which r²SCAN relaxed it, with its middle held. A reconstruction may have been missed.", "The remaining notes are on the crystal's structure and ground state.", "The gap of a halide in r²SCAN is typically 25 to 35% too narrow, by our tests."], "caution": "Some of these results are doubtful; see the notes after them.", "values": {"surface_energy_J_per_m2": 0.39, "ionisation_energy_eV": 8.42, "electron_affinity_eV": 3.77, "ionisation_energy_hse06_eV": 8.94, "electron_affinity_hse06_eV": 3.48, "gap_at_face_eV": 4.38, "filled_surface_states_above_valence_top_eV": 0.27, "tensile_surface_stress_averaged_over_directions_N_per_m": 0.9, "outer_atoms_move_out_from_slab_middle_A": {"F": -0.96}}, "structure": {"cell": {"a": 14.143, "b": 8.309, "c": 4.735, "beta": 107.28}, "sites": [["Mg", "4e", 0, 0.121, 0.25], ["Ga", "8f", 0.1977, 0.151, 0.8464], ["F", "8f", 0.0816, 0.0764, 0.9839], ["F", "8f", 0.095, 0.2447, 0.5397], ["F", "8f", 0.2571, 0.4413, 0.4581]], "relaxed_in": "r²SCAN", "starting_structure": "a calculated one from the Alexandria database", "slab": {"atoms": 90, "thickness_A": 17.3, "surface_cell": {"a": 8.35, "b": 9.56, "gamma": 106.0}}}, "ground_state": {"method": "r²SCAN", "program": "dft", "energy_above_hull_meV_per_atom": 94, "magnetic_order": "none"}, "notes_on_the_results": {"notes": ["Relaxing forms new Ga–F bonds of 1.88 Å in place of severed ones.", "It moves F atoms by up to 1.9 Å, so the values are of a face that has rearranged, and may no longer end as it was cut.", "Another cut of this face gives 0.32 J/m²."]}, "run_times": {"this_property": ["The learned potential PET-OMat, first guess at the structure, which DFT may not use (18 atoms): 12 s on 4 vCPUs (AMD EPYC).", "The learned potential PET-OMat, screening and relaxations of candidate slabs, 3 runs (at most 128 atoms): from 3.6 min (1 face) to 8.6 min (14 faces) on 16 vCPUs (AMD EPYC), summing to 17 min.", "r²SCAN relaxation in a fixed cell, 10 runs (cell with vacuum): from 35 s (54 atoms, 4 k-points, 6 steps) to 75 s (54 atoms, 4 k-points, 17 steps) on 16 vCPUs (Intel Xeon), summing to 8.7 min.", "r²SCAN single point, 14 runs (cell with vacuum): from 16 s (54 atoms, 4 k-points) to 1.9 min (90 atoms, 9 k-points) on 16 vCPUs (Intel Xeon), summing to 8.8 min.", "r²SCAN single point, 4 runs: from 18 s (18 atoms, 54 k-points) to 24 s (54 atoms, 3 k-points, cell with vacuum) on 4 vCPUs (Intel Xeon), summing to 84 s.", "r²SCAN single point with band energies, 5 runs (90 atoms, cell with vacuum): from 1.9 min (9 k-points, bands at 20 k-points) to 2.4 min (9 k-points, bands at 17 k-points) on 16 vCPUs (Intel Xeon), summing to 10 min.", "r²SCAN single point with band energies, 2 runs (18 atoms, bands at 1 k-point): 12 s (30 k-points) and 12 s (36 k-points) on 4 vCPUs (Intel Xeon).", "HSE06 single point with band energies (18 atoms, 30 k-points, bands at 2 k-points): 29 s on 16 vCPUs (Intel Xeon).", "HSE06 single point, 5 runs (54 atoms, cell with vacuum): from 88 s to 2.8 min (both of those: 4 k-points) on 16 vCPUs (Intel Xeon), summing to 10 min.", "Together these used 15 vCPU-hours.", "These runs were for 5 cuts of its faces together."]}}